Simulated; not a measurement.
{"formula": "Ca", "space_group": "Fm-3m", "property": "the elastic constants, and the bulk, shear and Young's moduli, in a hybrid", "method": {"name": "small strains in a hybrid, starting from the crystal as relaxed in HSEsol", "program": "dft", "run_in": "HSEsol", "as_run": ["The DFT code strained the relaxed crystal in HSEsol. Its stresses are corrected for a coarse k-mesh by runs of r²SCAN. r²SCAN has next to no gap there, so that correction is rough."], "in_general": "The crystal is strained slightly along each independent direction, in the hybrid that relaxed it and its own magnetic order. Each cell's atoms are relaxed on a coarse k-mesh, and r²SCAN's change of stress on a fine one corrects for that, except in a magnetic or correlated insulator, or where a strain nearly closes r²SCAN's gap. The moduli are Hill's means at 0 K. The DFT code relaxes the crystal and each strained cell's atoms, and gives the stresses. Our own scripts combine them and fit the constants."}, "caution": "Some of these results are doubtful; see the notes after them.", "structure": {"cell": {"a": 5.542}, "sites": [["Ca", "4a", 0, 0, 0]], "relaxed_in": "HSEsol", "starting_structure": "a measured one from the Crystallography Open Database"}, "values": {"bulk_modulus_in_GPa": 17, "shear_modulus_in_GPa": 10, "Young's_modulus_in_GPa": 25}, "notes_on_the_results": {"notes": ["The DFT code strained the relaxed crystal in HSEsol. Its stresses are corrected for a coarse k-mesh by runs of r²SCAN. r²SCAN has next to no gap there, so that correction is rough.", "Elastic constants in GPa (atoms relaxed under strains of about 2%): C₁₁ = 23.2, C₁₂ = 14.5, C₄₄ = 17.4.", "A polycrystal, by Hill's mean: bulk modulus 17.4 GPa, shear modulus 10.0 GPa, Young's modulus 25.2 GPa, Poisson's ratio 0.26. The crystal is so anisotropic that the mean is only a rough guide, since Reuss's and Voigt's bounds put the shear modulus between 7.9 and 12.2 GPa.", "With 1,331 k-points on the coarse mesh in place of 1,024, the bulk and shear moduli are 17.4 and 9.7 GPa, and single strains' stiffnesses move by up to 5%.", "Held at the hybrid's lattice and not its own, and with its atoms relaxed, r²SCAN gives a bulk modulus of 18.5 GPa and a shear modulus of 9.1 GPa."], "on_the_method": {"caveats": ["With 1,331 k-points on the coarse mesh in place of 1,024, the bulk and shear moduli are 17.4 and 9.7 GPa, and single strains' stiffnesses move by up to 5%."]}}, "run_times": {"this_calculation": ["r²SCAN relaxation in a fixed cell for the elastic constants (1 atom, 21×21×21 k-mesh, 1 step): 4 s on 4 vCPUs (AMD EPYC).", "r²SCAN relaxation in a fixed cell for the elastic constants, 2 runs (1 atom, 21×21×21 k-mesh, 1 step): 5 to 6 s each on 16 vCPUs (AMD EPYC).", "HSEsol relaxation in a fixed cell for the elastic constants, 2 runs (1 atom, 1,024 k-points, 1 step): 32 to 33 s each on 16 vCPUs (AMD EPYC).", "r²SCAN single point for the elastic constants, 6 runs (1 atom): from 2 s (1,024 k-points) to 7 s (21×21×21 k-mesh) on 4 vCPUs, summing to 22 s.", "HSEsol single point for the elastic constants, 2 runs (1 atom, 11×11×11 k-mesh): 18 to 40 s each on 16 vCPUs.", "Together these used 37 vCPU-minutes."]}}